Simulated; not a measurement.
{"material": "amorphous Dy₀.₈Hf₀.₂O₁.₆ on 4H-SiC", "family": "amorphous insulators on GaN and silicon carbide", "design": {"channel": "4H-SiC", "host": "Dy", "guest": "Hf", "share": 0.2, "nitrogen": 0}, "what": "one periodic stack of amorphous Dy₀.₈Hf₀.₂O₁.₆ and 4H-SiC(0001), with two interfaces", "formula": "Dy28Hf7C120H24O68Si120", "method": "Quenched from the melt with the learned potential PET-MAD, and partly relaxed in r²SCAN (our DFT code) with the channel's inner planes held. The barriers use this stack's line-up, HSE06 edges for the channel, and dielectric-dependent PBE0 edges for the vibrating glass. The channel is two mirrored halves, whose backs are capped with hydrogen and face each other across a gap.", "check_against_measurements": {"summary": "Barriers for holes were compared with 18 photoemission values from three groups, mostly of simple oxides on GaN. A change of insulator within one group's values was 0.63 eV off, against 1.03 eV for predicting no change, but among the metal oxides alone it was hardly better than predicting no change. Barriers for electrons failed the same check (1.6 eV off, no better than no change), and oxynitrides, the interface's own dipole and the other properties are unchecked.", "properties": {"barrier for holes": {"bar": "missed, with an error in a change of 0.63 eV, where 0.5 was allowed and predicting no change gives 1.03", "least_change_taken_as_resolved": "0.65 eV"}}, "failed": {"barrier for electrons": "an error in a change of 1.63 eV, against a bar of 0.50 and 1.60 for predicting no change"}}, "known_limit": "Against 12 measured cases on GaN and SiC, ten of this method's conduction edges were within about 0.8 eV, as often high as low. MgO's was about 3 eV too low, and that of an oxide of Al and Ti 1.5 eV too high. So a change in the barrier for electrons between insulators was no better than predicting none. Where our DFT code holds a lanthanide's 4f shell in the core, it uses pslibrary's PAW files with an added f projector. That projector was set by agreement with VASP, so a repeat in VASP isn't wholly independent.", "caveats": ["The learned potential treated Dy as Y. DFT has Dy with its 4f shell in the core, so the edges leave out any 4f levels.", "By our own rule, a cell is partly crystallised if its cations' strongest Bragg peak is over half a perfect crystal's. Glassy ones have 0.15 to 0.4 of it, and some lie between.", "The hybrid's gaps of these glasses can miss those of real films by about 2 eV either way. Silica's is 9.9 eV against a measured 8.9 (Afanas'ev and Stesmans, 2000), and MgO's barriers on GaN are 2.3 eV for holes and 0.1 for electrons, against a measured 1.2 and 2.8 (Supardan and colleagues, 2019)."], "caution": "Some of these results are doubtful; see the notes after them.", "quench_ps": 13.8, "partly_crystallised": false, "strongest_bragg_peak_of_the_cations": 0.349, "barriers_ev": {"electrons": 0.469, "holes": 1.906}, "r2scan_gap_at_one_k_point_ev": 0.833, "largest_force_left_ev_angstrom": 0.05, "structure_from_learned_potential": {"lattice_angstrom": [[9.228, 5.328, 0.0], [-9.228, 5.328, 0.0], [0.0, 0.0, 44.721]], "sites_fractional": [["Si", 0.0008, 0.4979, 0.6141], ["Si", 0.167, 0.8328, 0.6143], ["Si", 0.0026, 0.9988, 0.6131], ["Si", 0.1637, 0.3305, 0.6132], ["Si", 0.333, 0.6665, 0.6144], ["Si", 0.331, 0.171, 0.6126], ["Si", 0.5076, 0.5035, 0.6126], ["Si", 0.6682, 0.8335, 0.6112], ["Si", 0.4967, 0.0001, 0.6153], ["Si", 0.664, 0.3326, 0.6136], ["Si", 0.838, 0.6669, 0.6132], ["Si", 0.831, 0.1637, 0.6139], ["C", 0.1674, 0.6664, 0.5997], ["C", 0.3325, 0.0011, 0.6001], ["C", 0.1643, 0.1666, 0.5982], ["C", 0.3349, 0.4996, 0.6004], ["C", 0.4988, 0.8341, 0.5998], ["C", 0.5006, 0.335, 0.5985], ["C", 0.6717, 0.6682, 0.5983], ["C", 0.8355, 0.0004, 0.5988], ["C", 0.6644, 0.1648, 0.6002], ["C", 0.8336, 0.4989, 0.5996], ["C", 0.0019, 0.8327, 0.5992], ["C", 0.9982, 0.331, 0.5993], ["Si", 0.1668, 0.6667, 0.5571], ["Si", 0.3333, 0.0, 0.5572], ["Si", 0.1659, 0.1667, 0.5564], ["Si", 0.3334, 0.4999, 0.5571], ["Si", 0.4992, 0.8338, 0.557], ["Si", 0.5002, 0.3337, 0.5565], ["Si", 0.6678, 0.6667, 0.5562], ["Si", 0.8341, 0.0006, 0.5566], ["Si", 0.666, 0.1661, 0.5572], ["Si", 0.8333, 0.4998, 0.557], ["Si", 0.0004, 0.8331, 0.5567], ["Si", 0.9994, 0.3327, 0.5569], ["C", 0.1667, 0.5, 0.5425], ["C", 0.3333, 0.8333, 0.5425], ["C", 0.1667, 1.0, 0.5425], ["C", 0.3333, 0.3333, 0.5425], ["C", 0.5, 0.6667, 0.5425], ["C", 0.5, 0.1667, 0.5425], ["C", 0.6667, 0.5, 0.5425], ["C", 0.8333, 0.8333, 0.5425], ["C", 0.6667, 1.0, 0.5425], ["C", 0.8333, 0.3333, 0.5425], ["C", 0.0, 0.6667, 0.5425], ["C", 0.0, 0.1667, 0.5425], ["Si", 0.1667, 0.5, 0.5002], ["Si", 0.3333, 0.8333, 0.5002], ["Si", 0.1667, 1.0, 0.5002], ["Si", 0.3333, 0.3333, 0.5002], ["Si", 0.5, 0.6667, 0.5002], ["Si", 0.5, 0.1667, 0.5002], ["Si", 0.6667, 0.5, 0.5002], ["Si", 0.8333, 0.8333, 0.5002], ["Si", 0.6667, 1.0, 0.5002], ["Si", 0.8333, 0.3333, 0.5002], ["Si", 0.0, 0.6667, 0.5002], ["Si", 0.0, 0.1667, 0.5002], ["C", 0.1667, 0.6667, 0.4861], ["C", 0.3333, 0.0, 0.4861], ["C", 0.1667, 0.1667, 0.4861], ["C", 0.3333, 0.5, 0.4861], ["C", 0.5, 0.8333, 0.4861], ["C", 0.5, 0.3333, 0.4861], ["C", 0.6667, 0.6667, 0.4861], ["C", 0.8333, 0.0, 0.4861], ["C", 0.6667, 0.1667, 0.4861], ["C", 0.8333, 0.5, 0.4861], ["C", 0.0, 0.8333, 0.4861], ["C", 0.0, 0.3333, 0.4861], ["Si", 0.1667, 0.6667, 0.4439], ["Si", 0.3333, 0.0, 0.4439], ["Si", 0.1667, 0.1667, 0.4439], ["Si", 0.3333, 0.5, 0.4439], ["Si", 0.5, 0.8333, 0.4439], ["Si", 0.5, 0.3333, 0.4439], ["Si", 0.6667, 0.6667, 0.4439], ["Si", 0.8333, 0.0, 0.4439], ["Si", 0.6667, 0.1667, 0.4439], ["Si", 0.8333, 0.5, 0.4439], ["Si", 0.0, 0.8333, 0.4439], ["Si", 0.0, 0.3333, 0.4439], ["C", 1.0, 0.5, 0.4299], ["C", 0.1667, 0.8333, 0.4299], ["C", 0.0, 0.0, 0.4299], ["C", 0.1667, 0.3333, 0.4299], ["C", 0.3333, 0.6667, 0.4299], ["C", 0.3333, 0.1667, 0.4299], ["C", 0.5, 0.5, 0.4299], ["C", 0.6667, 0.8333, 0.4299], ["C", 0.5, 1.0, 0.4299], ["C", 0.6667, 0.3333, 0.4299], ["C", 0.8333, 0.6667, 0.4299], ["C", 0.8333, 0.1667, 0.4299], ["Si", 1.0, 0.5, 0.3876], ["Si", 0.1667, 0.8333, 0.3876], ["Si", 0.0, 0.0, 0.3876], ["Si", 0.1667, 0.3333, 0.3876], ["Si", 0.3333, 0.6667, 0.3876], ["Si", 0.3333, 0.1667, 0.3876], ["Si", 0.5, 0.5, 0.3876], ["Si", 0.6667, 0.8333, 0.3876], ["Si", 0.5, 1.0, 0.3876], ["Si", 0.6667, 0.3333, 0.3876], ["Si", 0.8333, 0.6667, 0.3876], ["Si", 0.8333, 0.1667, 0.3876], ["C", 0.1667, 0.6667, 0.3735], ["C", 0.3333, 0.0, 0.3735], ["C", 0.1667, 0.1667, 0.3735], ["C", 0.3333, 0.5, 0.3735], ["C", 0.5, 0.8333, 0.3735], ["C", 0.5, 0.3333, 0.3735], ["C", 0.6667, 0.6667, 0.3735], ["C", 0.8333, 0.0, 0.3735], ["C", 0.6667, 0.1667, 0.3735], ["C", 0.8333, 0.5, 0.3735], ["C", 0.0, 0.8333, 0.3735], ["C", 0.0, 0.3333, 0.3735], ["H", 0.1667, 0.6667, 0.3495], ["H", 0.3333, 0.0, 0.3495], ["H", 0.1667, 0.1667, 0.3495], ["H", 0.3333, 0.5, 0.3495], ["H", 0.5, 0.8333, 0.3495], ["H", 0.5, 0.3333, 0.3495], ["H", 0.6667, 0.6667, 0.3495], ["H", 0.8333, 0.0, 0.3495], ["H", 0.6667, 0.1667, 0.3495], ["H", 0.8333, 0.5, 0.3495], ["H", 0.0, 0.8333, 0.3495], ["H", 0.0, 0.3333, 0.3495], ["Si", 0.0039, 0.5089, 0.9993], ["Si", 0.1689, 0.8396, 0.0003], ["Si", 0.0046, 0.0106, 0.9996], ["Si", 0.1675, 0.3383, 0.0029], ["Si", 0.3288, 0.6718, 0.0003], ["Si", 0.3336, 0.1711, 0.9994], ["Si", 0.497, 0.503, 0.9999], ["Si", 0.6681, 0.838, 0.9995], ["Si", 0.5013, 0.0054, 0.999], ["Si", 0.6708, 0.3359, 0.9993], ["Si", 0.8329, 0.6683, 0.9994], ["Si", 0.8349, 0.1719, 0.9983], ["C", 0.1661, 0.6721, 0.0151], ["C", 0.3346, 0.0056, 0.0143], ["C", 0.1696, 0.1724, 0.015], ["C", 0.3338, 0.5063, 0.0145], ["C", 0.4999, 0.8363, 0.0135], ["C", 0.5019, 0.3375, 0.0132], ["C", 0.6659, 0.6688, 0.0138], ["C", 0.8346, 0.0049, 0.0136], ["C", 0.6685, 0.1698, 0.014], ["C", 0.8354, 0.5038, 0.0139], ["C", 0.9996, 0.8382, 0.0133], ["C", 0.0008, 0.3393, 0.0139], ["Si", 0.1664, 0.6676, 0.0565], ["Si", 0.3337, 0.0011, 0.056], ["Si", 0.1671, 0.1674, 0.0568], ["Si", 0.3333, 0.5009, 0.0566], ["Si", 0.5001, 0.8341, 0.0558], ["Si", 0.5006, 0.3339, 0.0557], ["Si", 0.6666, 0.6669, 0.056], ["Si", 0.8333, 0.0008, 0.0557], ["Si", 0.667, 0.167, 0.0558], ["Si", 0.8338, 0.5006, 0.056], ["Si", 0.9996, 0.834, 0.0558], ["Si", 1.0, 0.3342, 0.0562], ["C", 0.1667, 0.5, 0.0703], ["C", 0.3333, 0.8333, 0.0703], ["C", 0.1667, 1.0, 0.0703], ["C", 0.3333, 0.3333, 0.0703], ["C", 0.5, 0.6667, 0.0703], ["C", 0.5, 0.1667, 0.0703], ["C", 0.6667, 0.5, 0.0703], ["C", 0.8333, 0.8333, 0.0703], ["C", 0.6667, 1.0, 0.0703], ["C", 0.8333, 0.3333, 0.0703], ["C", 0.0, 0.6667, 0.0703], ["C", 0.0, 0.1667, 0.0703], ["Si", 0.1667, 0.5, 0.1126], ["Si", 0.3333, 0.8333, 0.1126], ["Si", 0.1667, 1.0, 0.1126], ["Si", 0.3333, 0.3333, 0.1126], ["Si", 0.5, 0.6667, 0.1126], ["Si", 0.5, 0.1667, 0.1126], ["Si", 0.6667, 0.5, 0.1126], ["Si", 0.8333, 0.8333, 0.1126], ["Si", 0.6667, 1.0, 0.1126], ["Si", 0.8333, 0.3333, 0.1126], ["Si", 0.0, 0.6667, 0.1126], ["Si", 0.0, 0.1667, 0.1126], ["C", 0.1667, 0.6667, 0.1267], ["C", 0.3333, 0.0, 0.1267], ["C", 0.1667, 0.1667, 0.1267], ["C", 0.3333, 0.5, 0.1267], ["C", 0.5, 0.8333, 0.1267], ["C", 0.5, 0.3333, 0.1267], ["C", 0.6667, 0.6667, 0.1267], ["C", 0.8333, 0.0, 0.1267], ["C", 0.6667, 0.1667, 0.1267], ["C", 0.8333, 0.5, 0.1267], ["C", 0.0, 0.8333, 0.1267], ["C", 0.0, 0.3333, 0.1267], ["Si", 0.1667, 0.6667, 0.1689], ["Si", 0.3333, 0.0, 0.1689], ["Si", 0.1667, 0.1667, 0.1689], ["Si", 0.3333, 0.5, 0.1689], ["Si", 0.5, 0.8333, 0.1689], ["Si", 0.5, 0.3333, 0.1689], ["Si", 0.6667, 0.6667, 0.1689], ["Si", 0.8333, 0.0, 0.1689], ["Si", 0.6667, 0.1667, 0.1689], ["Si", 0.8333, 0.5, 0.1689], ["Si", 0.0, 0.8333, 0.1689], ["Si", 0.0, 0.3333, 0.1689], ["C", 1.0, 0.5, 0.1829], ["C", 0.1667, 0.8333, 0.1829], ["C", 0.0, 0.0, 0.1829], ["C", 0.1667, 0.3333, 0.1829], ["C", 0.3333, 0.6667, 0.1829], ["C", 0.3333, 0.1667, 0.1829], ["C", 0.5, 0.5, 0.1829], ["C", 0.6667, 0.8333, 0.1829], ["C", 0.5, 1.0, 0.1829], ["C", 0.6667, 0.3333, 0.1829], ["C", 0.8333, 0.6667, 0.1829], ["C", 0.8333, 0.1667, 0.1829], ["Si", 1.0, 0.5, 0.2252], ["Si", 0.1667, 0.8333, 0.2252], ["Si", 0.0, 0.0, 0.2252], ["Si", 0.1667, 0.3333, 0.2252], ["Si", 0.3333, 0.6667, 0.2252], ["Si", 0.3333, 0.1667, 0.2252], ["Si", 0.5, 0.5, 0.2252], ["Si", 0.6667, 0.8333, 0.2252], ["Si", 0.5, 1.0, 0.2252], ["Si", 0.6667, 0.3333, 0.2252], ["Si", 0.8333, 0.6667, 0.2252], ["Si", 0.8333, 0.1667, 0.2252], ["C", 0.1667, 0.6667, 0.2393], ["C", 0.3333, 0.0, 0.2393], ["C", 0.1667, 0.1667, 0.2393], ["C", 0.3333, 0.5, 0.2393], ["C", 0.5, 0.8333, 0.2393], ["C", 0.5, 0.3333, 0.2393], ["C", 0.6667, 0.6667, 0.2393], ["C", 0.8333, 0.0, 0.2393], ["C", 0.6667, 0.1667, 0.2393], ["C", 0.8333, 0.5, 0.2393], ["C", 0.0, 0.8333, 0.2393], ["C", 0.0, 0.3333, 0.2393], ["H", 0.1667, 0.6667, 0.2632], ["H", 0.3333, 0.0, 0.2632], ["H", 0.1667, 0.1667, 0.2632], ["H", 0.3333, 0.5, 0.2632], ["H", 0.5, 0.8333, 0.2632], ["H", 0.5, 0.3333, 0.2632], ["H", 0.6667, 0.6667, 0.2632], ["H", 0.8333, 0.0, 0.2632], ["H", 0.6667, 0.1667, 0.2632], ["H", 0.8333, 0.5, 0.2632], ["H", 0.0, 0.8333, 0.2632], ["H", 0.0, 0.3333, 0.2632], ["O", 0.9805, 0.3075, 0.8379], ["Dy", 0.6523, 0.9686, 0.6813], ["O", 0.0632, 0.3156, 0.7701], ["O", 0.4238, 0.2824, 0.9094], ["O", 0.8242, 0.3743, 0.756], ["O", 0.4735, 0.517, 0.7629], ["Dy", 0.4471, 0.085, 0.8033], ["Dy", 0.6599, 0.1384, 0.743], ["O", 0.4892, 0.9965, 0.6531], ["O", 0.1758, 0.8785, 0.9076], ["O", 0.2402, 0.5175, 0.7178], ["O", 0.9147, 0.9258, 0.8903], ["O", 0.2443, 0.9074, 0.7798], ["O", 0.2209, 0.1787, 0.7807], ["O", 0.8442, 0.6694, 0.6512], ["O", 0.4595, 0.1696, 0.757], ["O", 0.6807, 0.1355, 0.7949], ["Dy", 0.8883, 0.352, 0.929], ["O", 0.1132, 0.1379, 0.7209], ["Dy", 0.614, 0.425, 0.7409], ["O", 0.4801, 0.5014, 0.9632], ["Dy", 0.9114, 0.1116, 0.8686], ["O", 0.2851, 0.9394, 0.8384], ["O", 0.0125, 0.9963, 0.6499], ["O", 0.6727, 0.9072, 0.7619], ["O", 0.5731, 0.2861, 0.8286], ["O", 0.4981, 0.011, 0.9634], ["Dy", 0.47, 0.7203, 0.7449], ["O", 0.6691, 0.6828, 0.9122], ["O", 0.824, 0.6629, 0.9627], ["O", 0.9984, 0.4915, 0.6502], ["Hf", 0.1071, 0.2428, 0.8106], ["Dy", 0.1739, 0.4687, 0.8697], ["O", 0.3254, 0.1751, 0.9632], ["O", 0.9991, 0.8879, 0.7549], ["Hf", 0.6799, 0.9362, 0.8071], ["O", 0.6538, 0.2817, 0.7082], ["Dy", 0.2786, 0.7777, 0.6865], ["O", 0.1567, 0.3258, 0.6504], ["O", 0.6721, 0.8354, 0.9631], ["O", 0.8361, 0.8881, 0.6968], ["Dy", 0.1077, 0.9326, 0.8642], ["Dy", 0.6388, 0.4796, 0.9335], ["O", 0.2836, 0.4154, 0.8268], ["Dy", 0.0647, 0.5223, 0.7479], ["Dy", 0.8343, 0.4639, 0.6808], ["O", 0.6784, 0.9342, 0.856], ["Dy", 0.7302, 0.7376, 0.8633], ["O", 0.4147, 0.3514, 0.7086], ["O", 0.7135, 0.5129, 0.7884], ["O", 0.6651, 0.7339, 0.814], ["O", 0.5271, 0.6897, 0.6994], ["Dy", 0.4795, 0.6848, 0.9321], ["O", 0.312, 0.6652, 0.9641], ["O", 0.2496, 0.9752, 0.7071], ["Dy", 0.8887, 0.7349, 0.7936], ["O", 0.8472, 0.1895, 0.9628], ["Hf", 0.22, 0.0282, 0.7495], ["O", 0.022, 0.2592, 0.9055], ["O", 0.5312, 0.5252, 0.6495], ["Hf", 0.5598, 0.3075, 0.8736], ["Hf", 0.179, 0.7083, 0.9305], ["O", 0.0151, 0.6089, 0.7955], ["O", 0.3263, 0.1886, 0.6483], ["O", 0.6839, 0.3444, 0.963], ["O", 0.6536, 0.3302, 0.6501], ["O", 0.7538, 0.5907, 0.708], ["O", 0.3792, 0.7994, 0.9109], ["Dy", 0.2618, 0.3507, 0.7447], ["O", 0.0152, 0.5227, 0.9629], ["O", 0.8238, 0.1476, 0.6508], ["O", 0.9262, 0.7633, 0.8409], ["O", 0.019, 0.0314, 0.9637], ["O", 0.5803, 0.5033, 0.8603], ["Dy", 0.9128, 0.0379, 0.7497], ["O", 0.251, 0.6731, 0.8477], ["Dy", 0.4367, 0.8878, 0.8644], ["Hf", 0.2304, 0.7425, 0.807], ["O", 0.317, 0.4901, 0.9083], ["O", 0.4654, 0.8799, 0.812], ["O", 0.7314, 0.3909, 0.8998], ["O", 0.6713, 0.8297, 0.6477], ["O", 0.825, 0.1257, 0.7144], ["Dy", 0.997, 0.1502, 0.6793], ["O", 0.9001, 0.0409, 0.8025], ["O", 0.1751, 0.8392, 0.9643], ["O", 0.1647, 0.8306, 0.6512], ["O", 0.1057, 0.1295, 0.8491], ["Dy", 0.232, 0.2911, 0.9313], ["O", 0.5022, 0.0984, 0.8848], ["O", 0.2752, 0.6546, 0.7725], ["O", 0.0572, 0.6562, 0.708], ["Dy", 0.3434, 0.4813, 0.6771], ["Dy", 0.3861, 0.055, 0.9292], ["Dy", 0.025, 0.8486, 0.6872], ["O", 0.4844, 0.9161, 0.7163], ["Dy", 0.8132, 0.3754, 0.8039], ["O", 0.3318, 0.6632, 0.6515], ["Hf", 0.69, 0.6903, 0.6784], ["Dy", 0.4494, 0.1793, 0.683], ["O", 0.0625, 0.5441, 0.904], ["Dy", 0.5129, 0.4905, 0.8123], ["Dy", 0.864, 0.8579, 0.9362]]}, "structure_after_r2scan": {"lattice_angstrom": [[9.228, 5.328, 0.0], [-9.228, 5.328, 0.0], [0.0, 0.0, 44.721]], "sites_fractional": [["Si", 0.9989, 0.4951, 0.6138], ["Si", 0.1662, 0.8299, 0.6141], ["Si", 0.0014, 0.9952, 0.6128], ["Si", 0.1611, 0.327, 0.6126], ["Si", 0.3318, 0.6623, 0.614], ["Si", 0.3304, 0.1697, 0.6124], ["Si", 0.5062, 0.5005, 0.612], ["Si", 0.6674, 0.8304, 0.6111], ["Si", 0.4961, 0.9977, 0.6145], ["Si", 0.6622, 0.3292, 0.6131], ["Si", 0.8363, 0.6638, 0.6129], ["Si", 0.8297, 0.1608, 0.6134], ["C", 0.1666, 0.6639, 0.5996], ["C", 0.3315, 0.9994, 0.6], ["C", 0.163, 0.1636, 0.598], ["C", 0.3332, 0.4961, 0.6], ["C", 0.4982, 0.8313, 0.5998], ["C", 0.4997, 0.3326, 0.5981], ["C", 0.6705, 0.6659, 0.5981], ["C", 0.8344, 0.9975, 0.5987], ["C", 0.6638, 0.1625, 0.5997], ["C", 0.8321, 0.4963, 0.5994], ["C", 0.001, 0.8297, 0.5991], ["C", 0.9965, 0.3288, 0.599], ["Si", 0.1666, 0.6663, 0.5571], ["Si", 0.333, 0.9997, 0.5572], ["Si", 0.1657, 0.166, 0.5563], ["Si", 0.3331, 0.4991, 0.557], ["Si", 0.4992, 0.8332, 0.557], ["Si", 0.5, 0.3333, 0.5563], ["Si", 0.6678, 0.6664, 0.5562], ["Si", 0.834, 0.0, 0.5566], ["Si", 0.6659, 0.1657, 0.557], ["Si", 0.833, 0.4993, 0.5569], ["Si", 0.0002, 0.8325, 0.5567], ["Si", 0.999, 0.3323, 0.5568], ["C", 0.1667, 0.5, 0.5425], ["C", 0.3333, 0.8333, 0.5425], ["C", 0.1667, 1.0, 0.5425], ["C", 0.3333, 0.3333, 0.5425], ["C", 0.5, 0.6667, 0.5425], ["C", 0.5, 0.1667, 0.5425], ["C", 0.6667, 0.5, 0.5425], ["C", 0.8333, 0.8333, 0.5425], ["C", 0.6667, 1.0, 0.5425], ["C", 0.8333, 0.3333, 0.5425], ["C", 0.0, 0.6667, 0.5425], ["C", 0.0, 0.1667, 0.5425], ["Si", 0.1667, 0.5, 0.5002], ["Si", 0.3333, 0.8333, 0.5002], ["Si", 0.1667, 1.0, 0.5002], ["Si", 0.3333, 0.3333, 0.5002], ["Si", 0.5, 0.6667, 0.5002], ["Si", 0.5, 0.1667, 0.5002], ["Si", 0.6667, 0.5, 0.5002], ["Si", 0.8333, 0.8333, 0.5002], ["Si", 0.6667, 1.0, 0.5002], ["Si", 0.8333, 0.3333, 0.5002], ["Si", 0.0, 0.6667, 0.5002], ["Si", 0.0, 0.1667, 0.5002], ["C", 0.1667, 0.6667, 0.4861], ["C", 0.3333, 0.0, 0.4861], ["C", 0.1667, 0.1667, 0.4861], ["C", 0.3333, 0.5, 0.4861], ["C", 0.5, 0.8333, 0.4861], ["C", 0.5, 0.3333, 0.4861], ["C", 0.6667, 0.6667, 0.4861], ["C", 0.8333, 0.0, 0.4861], ["C", 0.6667, 0.1667, 0.4861], ["C", 0.8333, 0.5, 0.4861], ["C", 0.0, 0.8333, 0.4861], ["C", 0.0, 0.3333, 0.4861], ["Si", 0.1667, 0.6667, 0.4439], ["Si", 0.3333, 0.0, 0.4439], ["Si", 0.1667, 0.1667, 0.4439], ["Si", 0.3333, 0.5, 0.4439], ["Si", 0.5, 0.8333, 0.4439], ["Si", 0.5, 0.3333, 0.4439], ["Si", 0.6667, 0.6667, 0.4439], ["Si", 0.8333, 0.0, 0.4439], ["Si", 0.6667, 0.1667, 0.4439], ["Si", 0.8333, 0.5, 0.4439], ["Si", 0.0, 0.8333, 0.4439], ["Si", 0.0, 0.3333, 0.4439], ["C", 1.0, 0.5, 0.4299], ["C", 0.1667, 0.8333, 0.4299], ["C", 0.0, 0.0, 0.4299], ["C", 0.1667, 0.3333, 0.4299], ["C", 0.3333, 0.6667, 0.4299], ["C", 0.3333, 0.1667, 0.4299], ["C", 0.5, 0.5, 0.4299], ["C", 0.6667, 0.8333, 0.4299], ["C", 0.5, 1.0, 0.4299], ["C", 0.6667, 0.3333, 0.4299], ["C", 0.8333, 0.6667, 0.4299], ["C", 0.8333, 0.1667, 0.4299], ["Si", 1.0, 0.5, 0.3876], ["Si", 0.1667, 0.8333, 0.3876], ["Si", 0.0, 0.0, 0.3876], ["Si", 0.1667, 0.3333, 0.3876], ["Si", 0.3333, 0.6667, 0.3876], ["Si", 0.3333, 0.1667, 0.3876], ["Si", 0.5, 0.5, 0.3876], ["Si", 0.6667, 0.8333, 0.3876], ["Si", 0.5, 1.0, 0.3876], ["Si", 0.6667, 0.3333, 0.3876], ["Si", 0.8333, 0.6667, 0.3876], ["Si", 0.8333, 0.1667, 0.3876], ["C", 0.1667, 0.6667, 0.3735], ["C", 0.3333, 0.0, 0.3735], ["C", 0.1667, 0.1667, 0.3735], ["C", 0.3333, 0.5, 0.3735], ["C", 0.5, 0.8333, 0.3735], ["C", 0.5, 0.3333, 0.3735], ["C", 0.6667, 0.6667, 0.3735], ["C", 0.8333, 0.0, 0.3735], ["C", 0.6667, 0.1667, 0.3735], ["C", 0.8333, 0.5, 0.3735], ["C", 0.0, 0.8333, 0.3735], ["C", 0.0, 0.3333, 0.3735], ["H", 0.1667, 0.6667, 0.3495], ["H", 0.3333, 0.0, 0.3495], ["H", 0.1667, 0.1667, 0.3495], ["H", 0.3333, 0.5, 0.3495], ["H", 0.5, 0.8333, 0.3495], ["H", 0.5, 0.3333, 0.3495], ["H", 0.6667, 0.6667, 0.3495], ["H", 0.8333, 0.0, 0.3495], ["H", 0.6667, 0.1667, 0.3495], ["H", 0.8333, 0.5, 0.3495], ["H", 0.0, 0.8333, 0.3495], ["H", 0.0, 0.3333, 0.3495], ["Si", 0.003, 0.5077, 0.9991], ["Si", 0.1691, 0.8374, 0.9996], ["Si", 0.0025, 0.0071, 0.9989], ["Si", 0.1655, 0.3357, 0.009], ["Si", 0.328, 0.6696, 0.0001], ["Si", 0.3353, 0.169, 0.9989], ["Si", 0.4967, 0.499, 0.9995], ["Si", 0.6671, 0.8353, 0.999], ["Si", 0.501, 0.003, 0.9983], ["Si", 0.671, 0.3336, 0.9989], ["Si", 0.8315, 0.6649, 0.9989], ["Si", 0.8334, 0.1677, 0.9982], ["C", 0.1657, 0.6701, 0.0147], ["C", 0.3344, 0.0035, 0.0137], ["C", 0.169, 0.1698, 0.0144], ["C", 0.3333, 0.5036, 0.0143], ["C", 0.4993, 0.8341, 0.013], ["C", 0.502, 0.3351, 0.0129], ["C", 0.6648, 0.6663, 0.0132], ["C", 0.834, 0.0022, 0.0133], ["C", 0.668, 0.1674, 0.0135], ["C", 0.8349, 0.5017, 0.0136], ["C", 0.9993, 0.836, 0.0124], ["C", 0.9991, 0.3372, 0.0137], ["Si", 0.1663, 0.6678, 0.0564], ["Si", 0.3341, 0.0008, 0.0558], ["Si", 0.167, 0.1661, 0.0572], ["Si", 0.3342, 0.5013, 0.0573], ["Si", 0.4999, 0.834, 0.0556], ["Si", 0.5012, 0.3334, 0.0556], ["Si", 0.6666, 0.6663, 0.0557], ["Si", 0.8326, 0.9997, 0.0556], ["Si", 0.6664, 0.1661, 0.0556], ["Si", 0.8338, 0.5007, 0.0558], ["Si", 0.9991, 0.8332, 0.0554], ["Si", 0.9987, 0.3339, 0.057], ["C", 0.1667, 0.5, 0.0703], ["C", 0.3333, 0.8333, 0.0703], ["C", 0.1667, 1.0, 0.0703], ["C", 0.3333, 0.3333, 0.0703], ["C", 0.5, 0.6667, 0.0703], ["C", 0.5, 0.1667, 0.0703], ["C", 0.6667, 0.5, 0.0703], ["C", 0.8333, 0.8333, 0.0703], ["C", 0.6667, 1.0, 0.0703], ["C", 0.8333, 0.3333, 0.0703], ["C", 0.0, 0.6667, 0.0703], ["C", 0.0, 0.1667, 0.0703], ["Si", 0.1667, 0.5, 0.1126], ["Si", 0.3333, 0.8333, 0.1126], ["Si", 0.1667, 1.0, 0.1126], ["Si", 0.3333, 0.3333, 0.1126], ["Si", 0.5, 0.6667, 0.1126], ["Si", 0.5, 0.1667, 0.1126], ["Si", 0.6667, 0.5, 0.1126], ["Si", 0.8333, 0.8333, 0.1126], ["Si", 0.6667, 1.0, 0.1126], ["Si", 0.8333, 0.3333, 0.1126], ["Si", 0.0, 0.6667, 0.1126], ["Si", 0.0, 0.1667, 0.1126], ["C", 0.1667, 0.6667, 0.1267], ["C", 0.3333, 0.0, 0.1267], ["C", 0.1667, 0.1667, 0.1267], ["C", 0.3333, 0.5, 0.1267], ["C", 0.5, 0.8333, 0.1267], ["C", 0.5, 0.3333, 0.1267], ["C", 0.6667, 0.6667, 0.1267], ["C", 0.8333, 0.0, 0.1267], ["C", 0.6667, 0.1667, 0.1267], ["C", 0.8333, 0.5, 0.1267], ["C", 0.0, 0.8333, 0.1267], ["C", 0.0, 0.3333, 0.1267], ["Si", 0.1667, 0.6667, 0.1689], ["Si", 0.3333, 0.0, 0.1689], ["Si", 0.1667, 0.1667, 0.1689], ["Si", 0.3333, 0.5, 0.1689], ["Si", 0.5, 0.8333, 0.1689], ["Si", 0.5, 0.3333, 0.1689], ["Si", 0.6667, 0.6667, 0.1689], ["Si", 0.8333, 0.0, 0.1689], ["Si", 0.6667, 0.1667, 0.1689], ["Si", 0.8333, 0.5, 0.1689], ["Si", 0.0, 0.8333, 0.1689], ["Si", 0.0, 0.3333, 0.1689], ["C", 1.0, 0.5, 0.1829], ["C", 0.1667, 0.8333, 0.1829], ["C", 0.0, 0.0, 0.1829], ["C", 0.1667, 0.3333, 0.1829], ["C", 0.3333, 0.6667, 0.1829], ["C", 0.3333, 0.1667, 0.1829], ["C", 0.5, 0.5, 0.1829], ["C", 0.6667, 0.8333, 0.1829], ["C", 0.5, 1.0, 0.1829], ["C", 0.6667, 0.3333, 0.1829], ["C", 0.8333, 0.6667, 0.1829], ["C", 0.8333, 0.1667, 0.1829], ["Si", 1.0, 0.5, 0.2252], ["Si", 0.1667, 0.8333, 0.2252], ["Si", 0.0, 0.0, 0.2252], ["Si", 0.1667, 0.3333, 0.2252], ["Si", 0.3333, 0.6667, 0.2252], ["Si", 0.3333, 0.1667, 0.2252], ["Si", 0.5, 0.5, 0.2252], ["Si", 0.6667, 0.8333, 0.2252], ["Si", 0.5, 1.0, 0.2252], ["Si", 0.6667, 0.3333, 0.2252], ["Si", 0.8333, 0.6667, 0.2252], ["Si", 0.8333, 0.1667, 0.2252], ["C", 0.1667, 0.6667, 0.2393], ["C", 0.3333, 0.0, 0.2393], ["C", 0.1667, 0.1667, 0.2393], ["C", 0.3333, 0.5, 0.2393], ["C", 0.5, 0.8333, 0.2393], ["C", 0.5, 0.3333, 0.2393], ["C", 0.6667, 0.6667, 0.2393], ["C", 0.8333, 0.0, 0.2393], ["C", 0.6667, 0.1667, 0.2393], ["C", 0.8333, 0.5, 0.2393], ["C", 0.0, 0.8333, 0.2393], ["C", 0.0, 0.3333, 0.2393], ["H", 0.1667, 0.6667, 0.2632], ["H", 0.3333, 0.0, 0.2632], ["H", 0.1667, 0.1667, 0.2632], ["H", 0.3333, 0.5, 0.2632], ["H", 0.5, 0.8333, 0.2632], ["H", 0.5, 0.3333, 0.2632], ["H", 0.6667, 0.6667, 0.2632], ["H", 0.8333, 0.0, 0.2632], ["H", 0.6667, 0.1667, 0.2632], ["H", 0.8333, 0.5, 0.2632], ["H", 0.0, 0.8333, 0.2632], ["H", 0.0, 0.3333, 0.2632], ["O", 0.9743, 0.2914, 0.8375], ["Dy", 0.6459, 0.9614, 0.6802], ["O", 0.0595, 0.3084, 0.7699], ["O", 0.4092, 0.2646, 0.9075], ["O", 0.8146, 0.3586, 0.7553], ["O", 0.4676, 0.5015, 0.7623], ["Dy", 0.4423, 0.0691, 0.8031], ["Dy", 0.6534, 0.1223, 0.7426], ["O", 0.4886, 0.994, 0.6521], ["O", 0.1672, 0.8624, 0.907], ["O", 0.23, 0.4994, 0.7167], ["O", 0.9098, 0.9125, 0.8899], ["O", 0.2387, 0.8918, 0.7794], ["O", 0.2117, 0.1629, 0.7797], ["O", 0.8413, 0.6641, 0.6509], ["O", 0.4542, 0.1534, 0.7568], ["O", 0.6748, 0.1205, 0.7945], ["Dy", 0.8844, 0.345, 0.929], ["O", 0.1074, 0.123, 0.72], ["Dy", 0.6067, 0.408, 0.7404], ["O", 0.4731, 0.4917, 0.9627], ["Dy", 0.9069, 0.0991, 0.8687], ["O", 0.2764, 0.9189, 0.8375], ["O", 0.0084, 0.9893, 0.6496], ["O", 0.6634, 0.8911, 0.7608], ["O", 0.5643, 0.2734, 0.828], ["O", 0.4987, 0.0058, 0.9625], ["Dy", 0.4627, 0.7043, 0.7442], ["O", 0.6655, 0.6741, 0.9118], ["O", 0.8202, 0.6554, 0.9619], ["O", 0.9948, 0.4881, 0.6498], ["Hf", 0.098, 0.2276, 0.8093], ["Dy", 0.1689, 0.4533, 0.869], ["O", 0.3252, 0.1723, 0.9626], ["O", 0.9945, 0.8673, 0.7529], ["Hf", 0.6758, 0.9222, 0.8061], ["O", 0.6464, 0.2634, 0.7074], ["Dy", 0.2682, 0.7588, 0.6859], ["O", 0.1501, 0.3188, 0.6496], ["O", 0.6713, 0.8309, 0.9623], ["O", 0.8325, 0.8774, 0.6976], ["Dy", 0.1008, 0.9169, 0.8638], ["Dy", 0.6337, 0.4711, 0.9332], ["O", 0.2766, 0.3965, 0.8262], ["Dy", 0.0572, 0.5079, 0.7474], ["Dy", 0.8267, 0.4506, 0.6804], ["O", 0.6747, 0.9209, 0.8549], ["Dy", 0.7246, 0.7264, 0.8628], ["O", 0.4083, 0.335, 0.7083], ["O", 0.7082, 0.4982, 0.7878], ["O", 0.66, 0.7182, 0.8131], ["O", 0.5187, 0.6725, 0.699], ["Dy", 0.477, 0.6777, 0.9322], ["O", 0.3083, 0.6547, 0.9638], ["O", 0.2454, 0.9621, 0.7066], ["Dy", 0.8822, 0.7199, 0.793], ["O", 0.852, 0.1869, 0.9627], ["Hf", 0.2149, 0.0129, 0.7492], ["O", 0.0224, 0.2501, 0.9049], ["O", 0.5298, 0.5205, 0.6488], ["Hf", 0.5519, 0.2934, 0.8732], ["Hf", 0.1738, 0.6955, 0.9304], ["O", 0.0086, 0.5942, 0.7946], ["O", 0.327, 0.1912, 0.648], ["O", 0.6843, 0.3407, 0.9625], ["O", 0.6497, 0.324, 0.6494], ["O", 0.7428, 0.573, 0.7072], ["O", 0.3732, 0.7873, 0.9104], ["Dy", 0.2546, 0.3358, 0.7441], ["O", 0.0131, 0.5172, 0.9623], ["O", 0.8211, 0.1419, 0.6503], ["O", 0.9195, 0.7502, 0.8404], ["O", 0.0193, 0.0303, 0.9629], ["O", 0.5762, 0.4908, 0.8602], ["Dy", 0.9015, 0.0113, 0.7469], ["O", 0.2504, 0.6568, 0.8468], ["Dy", 0.4308, 0.8721, 0.8637], ["Hf", 0.2252, 0.7271, 0.8063], ["O", 0.3165, 0.4808, 0.9079], ["O", 0.4602, 0.8645, 0.8108], ["O", 0.7225, 0.3764, 0.8997], ["O", 0.6706, 0.8237, 0.6476], ["O", 0.8189, 0.1135, 0.7134], ["Dy", 0.9937, 0.1426, 0.6785], ["O", 0.8946, 0.0228, 0.7993], ["O", 0.1796, 0.837, 0.9633], ["O", 0.1636, 0.8254, 0.6511], ["O", 0.0938, 0.1094, 0.8479], ["Dy", 0.231, 0.2793, 0.9293], ["O", 0.4901, 0.0825, 0.884], ["O", 0.2671, 0.6413, 0.7711], ["O", 0.0488, 0.6414, 0.7071], ["Dy", 0.3402, 0.4649, 0.6764], ["Dy", 0.3755, 0.0393, 0.9293], ["Dy", 0.0211, 0.8377, 0.6873], ["O", 0.4766, 0.8994, 0.7151], ["Dy", 0.8068, 0.3616, 0.803], ["O", 0.3306, 0.6542, 0.651], ["Hf", 0.6859, 0.6811, 0.6784], ["Dy", 0.4418, 0.1625, 0.6823], ["O", 0.059, 0.5325, 0.9032], ["Dy", 0.5081, 0.4749, 0.8119], ["Dy", 0.8612, 0.8505, 0.9363]]}, "definitions": "The barrier for holes is the channel's valence edge less the insulator's, and that for electrons is the insulator's conduction edge less the channel's. By our own rule, the glass's valence edge passes over one filled level for every 20 anions, which in oxides usually puts it 0.2 to 0.7 eV under the highest, and with nitrogen can put it further. Its conduction edge passes over up to as many empty levels that are spread over fewer than ten atoms.", "notes_on_the_results": {"caveats": ["Half or more of this design's stacks partly crystallised, so its mean barriers aren't those of a wholly amorphous insulator."]}, "run_times": ["r²SCAN and HSE06 on the channel's crystal in our DFT code (8 atoms): 8 s on 16 vCPUs (Intel Xeon).", "melt, quench and vibrations of the glass with PET-MAD, 6 runs (104 atoms): 1,430 to 1,929 s each on 4 vCPUs (AMD EPYC).", "r²SCAN relaxation of the glass in our DFT code, 6 runs (104 atoms): 166 to 786 s each on 16 vCPUs (AMD EPYC, Intel Xeon).", "levels of the glass in our DFT code, once with HSE06 and twice with dielectric-dependent PBE0, 6 runs (104 atoms): 301 to 602 s each on 16 vCPUs (AMD EPYC, Intel Xeon).", "melt and quench of the insulator on the channel with PET-MAD, 10 runs (271 atoms): 616 to 1,399 s each on 16 vCPUs (AMD EPYC, Intel Xeon).", "r²SCAN relaxation of the stack in our DFT code, 10 runs (367 atoms): 161 to 451 s each on 16 vCPUs (AMD EPYC)."]}